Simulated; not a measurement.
{"formula": "Sr3CrSb2O9", "space_group": "P-3m1", "property": "magnetic ordering temperature, exchange couplings and magnons", "method": {"name": "r²SCAN linear response, with a classical Monte Carlo", "program": "The DFT code and UppASD 6.0.2"}, "notes": ["These values belong to the calculated collinear order, which may well not be the real one, and another order would have others.", "The spins are turned slightly, with all the electrons free to relax, and the energy is mapped on E = −Σ J e·e over pairs of unit vectors, so a positive J favours parallel spins.", "The response leaves out the U with which the crystal was relaxed.", "The model leaves out anisotropy, which can hold a collinear order against a small gain.", "The Curie–Weiss temperature is much rougher than an ordering temperature, and can have the wrong sign where couplings compete.", "A coupling's neighbours are the number of such pairs that an atom of its first site has, on average.", "The values leave out spin–orbit coupling.", "The remaining notes are on the crystal's structure and ground state.", "r²SCAN+U can choose the wrong magnetic order, or give one to a crystal that really has none."], "caution": "Some of these results are doubtful; see the notes after them.", "structure": {"cell": {"a": 5.681, "c": 6.974}, "sites": [["Sr", "1a", 0, 0, 0], ["Sr", "2d", "1/3", "2/3", 0.3426], ["Cr", "1b", 0, 0, 0.5], ["Sb", "2d", "1/3", "2/3", 0.8247], ["O", "3e", 0.5, 0, 0], ["O", "6i", 0.1665, 0.8335, 0.6667]], "relaxed_in": "r²SCAN+U (U = 1 eV on Cr)", "starting_structure": "a calculated one from the Alexandria database"}, "values": {"curie_temperature_K": null, "mean_field_temperature_K": null, "curie_weiss_temperature_K": 217, "model_keeps_the_order": false, "magnon_bandwidth_meV": null, "mean_spins_with_what_they_induce_μB": {"Cr": 3.52}, "chief_couplings": [{"pair": "Cr–Cr", "distance_Å": 5.68, "neighbours": 6, "J_meV": 8.3}, {"pair": "Cr–Cr", "distance_Å": 6.97, "neighbours": 2, "J_meV": 1.6}, {"pair": "Cr–Cr", "distance_Å": 9.0, "neighbours": 12, "J_meV": 0.33}, {"pair": "Cr–Cr", "distance_Å": 13.95, "neighbours": 2, "J_meV": -0.5}]}, "ground_state": {"method": "r²SCAN+U", "program": "dft", "energy_above_hull_meV_per_atom": 93, "magnetic_order": "ferromagnetic"}, "notes_on_the_results": {"notes": ["An oxide or a halide without a gap is often a false metal, whose couplings can be far from the real crystal's.", "In this calculation it is a metal.", "All of one atom's couplings add up to: Cr +56.0 meV. The model fades them out between 12 and 24 Å, and each sum is of the faded ones, though the chief couplings are given whole.", "Cooled in UppASD, the model ends in a spiral with a period of about 49 Å, 0.39 meV per spin below this order. That gain is 1.4% of the cooled state's energy. In that state the Cr–Cr pairs at 9.00 Å that are parallel in this order have a mean cosine of +0.62, and the Cr–Cr pairs at 15.06 Å that are parallel in this order have a mean cosine of −0.22.", "In a classical Monte Carlo (UppASD) the cooled state orders at 147 K, against 220 K in mean field. Since that state isn't the collinear order that was calculated, neither of its temperatures is given as a value.", "The response is on a k-mesh of 525 points, with a smearing of 0.1 eV.", "A metal's distant couplings converge slowly. In our test on 142 metals of up to 16 atoms, by the force theorem, a k-mesh 1.5 times as fine, with the couplings faded out by 36 Å, changed the mean-field temperature by a median 1%. It changed those stiffnesses and magnon speeds that we would give as values by a median 3%, and one in ten by over 14%, and it reversed the order's stability against small turns in 9 of the metals.", "The remaining notes are on the crystal's structure and ground state.", "The ground state's Fermi level lies about 1.4 eV above a gap of about 0.6 eV, with 1 electron between them for every 15 atoms.", "The crystal comes out as a metal with its U, which suits insulators: a U favours moments, and an order of charges or orbitals that would open a gap can be missed."]}, "run_times": {"this_property": ["r²SCAN single point (15 atoms, 100 k-points, spin-polarised, light settings): 13 s on 4 vCPUs (AMD EPYC).", "r²SCAN single point with exchange couplings (15 atoms, 525 k-points, spin-polarised): 19 min on 4 vCPUs (Intel Xeon).", "UppASD, classical Heisenberg Monte Carlo temperature scan with the model's ground state (1 spin and 147 couplings per cell, supercells of some thousands of spins): 3.1 min on 2 vCPUs (AMD EPYC).", "Together these used 83 vCPU-minutes."]}}